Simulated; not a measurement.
{"formula": "Ca(OH)2", "space_group": "C2/c", "property": "effective masses", "method": {"name": "r²SCAN without spin–orbit coupling or phonons, as the bare bands' conductivity masses, averaged over each edge's carriers at 300 K", "program": "The DFT code and BoltzTraP2 26.3.1", "known_error": "In our tests against HSE06 with spin–orbit coupling, r²SCAN's mean masses were 8% off for the electrons of 12 semiconductors and 13% off for the holes of nine, which were mostly too light."}, "notes": ["A carrier's mass is the harmonic mean over directions.", "The distance to the next band is the least at one k-point, among the states within 0.1 eV of the edge.", "The remaining notes are on the crystal's structure and ground state.", "The gap in r²SCAN is typically 20 to 30% too narrow, by our tests."], "structure": {"cell": {"a": 9.551, "b": 7.06, "c": 6.177, "beta": 111.8}, "sites": [["Ca", "8f", 0.183, 0.1305, 0.2169], ["O", "8f", 0.0994, 0.171, 0.527], ["O", "8f", 0.1576, 0.4097, 0.9974], ["H", "8f", 0.0418, 0.2512, 0.5905], ["H", "8f", 0.0824, 0.4954, 0.4253]], "relaxed_in": "r²SCAN", "starting_structure": "a calculated one from the Open Quantum Materials Database"}, "values": {"electron_mass_mₑ": 0.5, "electron_masses_by_direction_mₑ": {"at 3° from c": 0.47, "along b": 0.51, "at 3° from the normal to the bc plane": 0.53}, "electron_density_of_states_mass_mₑ": 0.49, "effective_density_of_conduction_states_at_300_K_per_cm3": 8.7e+18, "conduction_bottom_at": "Γ", "distance_to_the_next_conduction_band_eV": 1.38, "hole_mass_mₑ": 2.9, "hole_masses_by_direction_mₑ": {"at 7° from the normal to the ab plane": 1.3, "at 7° from a": 8.3, "along b": 8.4}, "hole_density_of_states_mass_mₑ": 3.8, "effective_density_of_valence_states_at_300_K_per_cm3": 1.8e+20, "valence_top_at": "Γ", "distance_to_the_next_valence_band_eV": 0.05}, "ground_state": {"method": "r²SCAN", "program": "dft", "energy_above_hull_meV_per_atom": 20, "magnetic_order": "none"}, "notes_on_the_results": {"notes": ["The remaining notes are on the crystal's structure and ground state.", "The crystal lies 20 meV per atom above another structure of this formula, a measured one (COD 1001769) in space group P-3m1."]}, "run_times": {"this_property": ["r²SCAN single point with band energies, 5 runs (20 atoms, 48 k-points): from 7 s (bands at 88 k-points) to 12 s (bands at 320 k-points) on 16 vCPUs (AMD EPYC), summing to 45 s.", "BoltzTraP2, band interpolation and Boltzmann transport (20 atoms, 8 bands, 615 irreducible k-points): 9 s on 4 vCPUs (AMD EPYC).", "Together these used 13 vCPU-minutes."]}}